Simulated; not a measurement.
{"formula": "Ba2BiSbO6", "space_group": "C2/m", "property": "Seebeck coefficient against doping and temperature", "of": {"carriers": "holes"}, "method": {"name": "Boltzmann equation at a constant relaxation time, on r²SCAN's bands with spin–orbit coupling", "program": "The DFT code and BoltzTraP2 26.3.1", "known_error": "In our only tests with gaps over 1 eV in r²SCAN, on three oxides and TiCoSb, whose gaps reach 2.2 eV, it fell short of all 14 measured coefficients, typically by a third."}, "notes": ["BoltzTraP2 interpolated the bands from 582 k-points that symmetry leaves distinct, and misses further points near the edges by about 1 meV.", "Each mass is that of one parabolic band with as many holes and the same conductivity or Seebeck coefficient.", "The values without an axis are for grains of all orientations side by side. In so low a symmetry the axes are the conductivity's principal ones, which are found anew at each doping and temperature.", "While one sign of carrier conducts, the coefficient depends on how the relaxation time changes with energy, and not on its length. The second set of values has scattering in proportion to the density of states, which in doped crystals missed measurements by more, nearly always falling short, and sometimes had the wrong sign.", "The highest power factor is sought among the dopings of 10¹⁷ to 10²¹ per cm³ that give the coefficient the carriers' own sign, and leave the Fermi level within 0.5 eV of the gap.", "Doping only moves the Fermi level in the static crystal's bands, which is crude at 10²¹ per cm³. Phonon drag and polarons are left out, and whether the crystal can be so doped or so heated isn't calculated.", "The remaining notes are on the crystal's structure and ground state.", "With spin–orbit coupling a gap in r²SCAN is usually too narrow, so it needn't be nearer the real one than the gap without."], "values": {"net_doping_per_cm3": [1e+18, 1e+19, 1e+20, 1e+21], "seebeck_coefficient_microvolt_per_K": {"300 K": [596, 399, 213, 71], "600 K": [691, 493, 297, 115], "900 K": [732, 533, 336, 142]}, "seebeck_coefficient_with_scattering_by_density_of_states_microvolt_per_K": {"300 K": [529, 333, 152, 62], "600 K": [640, 442, 252, 106], "900 K": [702, 504, 309, 136]}, "seebeck_coefficient_by_axis_microvolt_per_K": {"best conducting": {"300 K": [591, 394, 206, 62], "600 K": [679, 481, 285, 105], "900 K": [720, 522, 325, 133]}, "second": {"300 K": [591, 393, 206, 62], "600 K": [679, 481, 285, 105], "900 K": [720, 522, 325, 134]}, "third": {"300 K": [640, 444, 265, 104], "600 K": [748, 550, 352, 145], "900 K": [773, 575, 375, 167]}}, "conductivity_over_relaxation_time_1e18_per_ohm_m_s": {"300 K": [0.036, 0.36, 3.6, 33], "600 K": [0.034, 0.34, 3.4, 32], "900 K": [0.032, 0.32, 3.2, 30]}, "conductivity_over_relaxation_time_by_axis_1e18_per_ohm_m_s": {"best conducting": {"300 K": [0.049, 0.49, 4.8, 38], "600 K": [0.043, 0.42, 4.2, 36], "900 K": [0.038, 0.38, 3.8, 34]}, "second": {"300 K": [0.048, 0.48, 4.7, 38], "600 K": [0.042, 0.42, 4.1, 35], "900 K": [0.038, 0.38, 3.7, 33]}, "third": {"300 K": [0.012, 0.12, 1.2, 23], "600 K": [0.017, 0.17, 1.8, 24], "900 K": [0.021, 0.21, 2.1, 24]}}, "fermi_level_below_the_valence_band_top_eV": {"300 K": [-0.11, -0.05, 0.02, 0.15], "600 K": [-0.28, -0.16, -0.04, 0.13], "900 K": [-0.48, -0.3, -0.11, 0.11]}, "conductivity_mass_in_electron_masses": {"300 K": [0.78, 0.78, 0.79, 0.85], "600 K": [0.83, 0.83, 0.84, 0.89], "900 K": [0.88, 0.88, 0.88, 0.93]}, "seebeck_mass_in_electron_masses": {"300 K": [2.2, 2.2, 2.3, 2.5], "600 K": [2.3, 2.3, 2.3, 2.1], "900 K": [2.1, 2.1, 2.1, 1.9]}, "highest_power_factor_over_relaxation_time_1e10_W_per_m_K2_s": {"300 K": 21, "600 K": 46, "900 K": 64}, "doping_at_that_power_factor_per_cm3": {"300 K": 4e+20, "600 K": 6e+20, "900 K": 7e+20}, "seebeck_coefficient_at_that_power_factor_microvolt_per_K": {"300 K": 116, "600 K": 159, "900 K": 174}, "gap_of_these_bands_eV": 2.02}, "structure": {"cell": {"a": 10.465, "b": 6.041, "c": 6.094, "beta": 125.32}, "sites": [["Ba", "4i", 0.2489, 0, 0.7459], ["Bi", "2a", 0, 0, 0], ["Sb", "2d", 0, 0.5, 0.5], ["O", "4i", 0.2692, 0, 0.2141], ["O", "8j", 0.0294, 0.2666, 0.2999]], "relaxed_in": "r²SCAN", "starting_structure": "a measured one from the Crystallography Open Database"}, "ground_state": {"method": "r²SCAN", "program": "dft", "energy_above_hull_meV_per_atom": 0, "magnetic_order": "none"}, "notes_on_the_results": {"notes": ["The bands have a gap of 2.02 eV, against a gap of 2.28 eV without spin–orbit coupling.", "Within 0.3 eV of their top, the valence bands have maxima at the zone-boundary point k = (0.5, 0.5, −0.5) (2 valleys) and at the zone-boundary point k = (1, 0, 0) (one valley, 0.10 eV lower). Here k is in the reciprocal axes of the conventional cell. Valleys with a barrier of under 15 meV between them count as one.", "The remaining notes are on the crystal's structure and ground state.", "Without spin–orbit coupling, a wide gap in r²SCAN of an oxide of Bi is typically within about 10% of the measured edge of absorption."]}, "run_times": {"this_property": ["r²SCAN+SOC single point with band energies, 3 runs (10 atoms, 4×4×4 k-mesh): from 16 s (bands at 68 k-points) to 41 s (bands at 296 k-points) on 16 vCPUs (AMD EPYC), summing to 93 s.", "BoltzTraP2, band interpolation and Boltzmann transport (10 atoms, 2 bands, 582 irreducible k-points): 5 s on 4 vCPUs (Intel Xeon).", "BoltzTraP2, band interpolation and search for valleys (10 atoms, 2 bands, 582 irreducible k-points): 4 s on 4 vCPUs (Intel Xeon).", "Together these used 25 vCPU-minutes."]}}